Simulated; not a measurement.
{"formula": "Sc3MnPd2", "space_group": "Pmmm", "property": "Bader charges", "method": {"name": "r²SCAN, with Bader's analysis of the density", "program": "our DFT code", "known_error": "In our tests on over 100 crystals, our DFT code's and VASP's mean charges of an element differed by 0.01 e in the median, and by about 0.3 e at most, in perchlorates, where our DFT code's match a calculation with all the electrons."}, "notes": ["Sites are numbered by element in the order of the structure's list, and are given only where an element's atoms differ by 0.05 e or more.", "A Bader charge is not an oxidation state: in a salt it's usually smaller, and in an alloy it also counts how the atoms share the space.", "Our own script averages the atoms' charges, and gives any maximum of the density on a bond between two like atoms of a non-metal or metalloid to those atoms.", "Electrons between the atoms, as in an electride, count as an atom's unless the density has a maximum there.", "The remaining notes are on the crystal's structure and ground state.", "r²SCAN can give a metal moments that are too large, or that the real one lacks, and can choose the wrong order."], "values": {"mean_charges_e": {"Sc": 1.49, "Mn": -1.18, "Pd": -1.65}, "charges_of_unlike_sites_e": {"Sc1": 1.58, "Sc2": 1.6, "Sc3": 1.43, "Sc4": 1.45}, "mean_basin_volumes_Å3": {"Sc": 11.5, "Mn": 23.9, "Pd": 25.3}}, "structure": {"cell": {"a": 3.303, "b": 6.673, "c": 9.897}, "sites": [["Sc", "1a", 0, 0, 0], ["Sc", "1e", 0, 0.5, 0], ["Sc", "2q", 0, 0, 0.3193], ["Sc", "2r", 0, 0.5, 0.3368], ["Mn", "2p", 0.5, 0.2156, 0.5], ["Pd", "4v", 0.5, 0.2585, 0.1611]], "relaxed_in": "r²SCAN", "starting_structure": "a calculated one from the Alexandria database"}, "ground_state": {"method": "r²SCAN", "program": "our DFT code", "energy_above_hull_meV_per_atom": 33, "magnetic_order": "ferromagnetic"}, "notes_on_the_results": {"notes": ["The remaining notes are on the crystal's structure and ground state.", "The crystal's relaxation began in space group P4/mmm with 6 atoms in the primitive cell, and didn't keep that symmetry."]}, "run_times": {"this_property": ["Our DFT code, r²SCAN single point with Bader charges (24 atoms, 216 k-points, spin-polarised): 2.6 min on 16 vCPUs (AMD EPYC)."]}}